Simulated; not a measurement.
{"formula": "La4PrN5", "space_group": "Immm", "property": "effective masses", "method": {"name": "r²SCAN without spin–orbit coupling or phonons, as the bare bands' conductivity masses, averaged over each edge's carriers at 300 K", "program": "Our DFT code and BoltzTraP2 26.3.1"}, "notes": ["A carrier's mass is the harmonic mean over directions.", "The distance to the next band is the least at one k-point, among the states within 0.1 eV of the edge.", "Real 4f levels, which are left out, can lie within the gap, and then take the place of a band edge.", "Coordinates of k are in the reciprocal axes of the conventional cell.", "The remaining notes are on the crystal's structure and ground state.", "Pr is calculated as trivalent, with its 4f electrons held in the core, so their moment and levels are left out. Its PAW file is pslibrary's, regenerated with an added f projector that was set by agreement with VASP."], "caution": "Some of these results are doubtful; see the notes after them.", "values": {"electron_mass_mₑ": 0.22, "electron_masses_by_direction_mₑ": {"along a": 0.22, "along b": 0.22, "along c": 0.23}, "electron_density_of_states_mass_mₑ": 0.62, "effective_density_of_conduction_states_at_300_K_per_cm3": 1.2e+19, "conduction_bottom_at": "zone-boundary point k = (0, 0, 1)", "distance_to_the_next_conduction_band_eV": 0.17, "hole_mass_mₑ": 0.71, "hole_masses_by_direction_mₑ": {"along b": 0.37, "along a": 1.2, "along c": 1.4}, "hole_density_of_states_mass_mₑ": 1.4, "effective_density_of_valence_states_at_300_K_per_cm3": 4.1e+19, "valence_top_at": "zone-boundary point k = (0, 0, 1)", "distance_to_the_next_valence_band_eV": 0.03}, "structure": {"cell": {"a": 3.738, "b": 5.285, "c": 18.702}, "sites": [["La", "4i", 0, 0, 0.1997], ["La", "4i", 0, 0, 0.4007], ["Pr", "2a", 0, 0, 0], ["N", "2d", 0.5, 0, 0.5], ["N", "4j", 0.5, 0, 0.0986], ["N", "4j", 0.5, 0, 0.2994]], "relaxed_in": "r²SCAN", "starting_structure": "a calculated one from the Alexandria database"}, "ground_state": {"method": "r²SCAN", "program": "our DFT code", "energy_above_hull_meV_per_atom": 10, "magnetic_order_without_4f_moments": "none"}, "notes_on_the_results": {"notes": ["HSE06 puts the conduction bottom at zone-boundary point k = (0.5, 0, 0.5), so the electrons' masses may differ from these.", "HSE06 puts the valence top at zone-boundary point k = (0.5, 0, 0.5), so the holes' masses may differ from these.", "The gap of these bands, 0.22 eV, is well under HSE06's, 0.77, so a light band's mass is probably too light.", "The remaining notes are on the crystal's structure and ground state.", "In r²SCAN, a gap as narrow as this crystal's is often half the real one, or less."], "on_the_method": {"known_error": "These bands' gap is far from HSE06's, which our tests don't cover, and a light band's mass can then be off by a factor of two or more."}}, "run_times": {"this_property": ["Our DFT code, r²SCAN single point with band energies (10 atoms, 120 k-points, bands at 65 k-points): 22 s on 4 vCPUs (Intel Xeon).", "Our DFT code, r²SCAN single point with band energies, 5 runs (10 atoms, 120 k-points): from 12 s (bands at 251 k-points) to 20 s (bands at 252 k-points) on 16 vCPUs (Intel Xeon), summing to 75 s.", "BoltzTraP2, band interpolation and Boltzmann transport (10 atoms, 8 bands, 795 irreducible k-points): 51 s on 4 vCPUs (AMD EPYC).", "Together these used 25 vCPU-minutes."]}}